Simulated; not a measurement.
{"series": "Guests put into the same voids of amorphous Ru₇₀Ta₃₀, in which only the guest changes", "guest": "Mo", "host": "amorphous Ru₇₀Ta₃₀", "what": "One extra Mo atom, put in turn into each cell's roomiest void and the roomiest that lies 4.5 Å or more from that, and the lowest way that was found out of the place in which it comes to rest. That can be the site of a host atom, which it has pushed away. These are single hops, often uphill or with neighbours moving too, and not a path across the film.", "method": "Plane-wave PAW DFT in our DFT code, in neutral cells at the host's own lattice, with a Gaussian smearing of 0.1 eV and no vibrational terms. r²SCAN relaxed the atoms to about 0.025 eV/Å, and ran climbing-image elastic bands to 0.06, at the one k-point (¼, ¼, ¼) and without the program's default test that a top has only one unstable direction. Its energies are single points with a search for lower electronic states, on a shifted 2×2×2 mesh, with a smooth cutoff centred on 510 eV, and are extrapolated to no smearing. PBEsol and RPBE have the same structures, scaled to the host's volume in that functional, with no relaxation or search of their own, so a very low barrier can come out negative. They start from r²SCAN's state, or for a foreign guest from V to Ni afresh, with a moment on it.", "search": "The learned potential PET-MAD-S 1.6 let the guest fall, up to six times, to any lower state that it found within 2 Å or behind a barrier under 0.3 eV. It then pulled it in up to 16 directions until it rested in a well 2 Å or more away, and relaxed up to six of those paths. r²SCAN ran up to four of the lowest. From r²SCAN's start, another learned potential then made bands to up to 32 points around the guest, and r²SCAN ran up to three of the lowest. Where r²SCAN met a lower start, both searches proposed again from there, for up to six rounds in all. r²SCAN's lowest band from the last start that moves the guest 1.8 Å or more is given, with any that ends in a well preferred.", "definitions": "The solution energy is the cell's with the guest, less the host's and that of an atom of the guest's element. Where the host relaxed to a lower state once the guest was taken out, that state is the reference (host_settled_by_eV). The barrier is the path's top over its start, and the top over the element is the sum of those two. Any settling of the glass along the path counts in its top and end. An element's reference is its crystal, relaxed in each functional: body-centred cubic Mo. A rate is (kT/h) exp(−barrier/kT), with that prefactor assumed, for a guest that is already at the start. It ignores the hop back, and so is no rate of diffusion. Neighbours lie within 0.45 Å of the sum of the two covalent radii. Charges and volumes are Bader's, and are null where the program warned of unstable basins at or beside the guest, and for Be, whose charges proved erratic. Moments are Hirshfeld's, and in a host that is otherwise no magnet a small one on the cell alone may be an artefact. atoms_near lists those within 3.6 Å of the guest, by their x, y and z from it in Å. band is at the one k-point, and gives each image's distance of the guest from its start in Å, and its energy in eV. Of the other bands, an unfinished one was usually stopped as too high, so its top is no saddle, and one to no well ends under 0.05 eV below its top. band's_warnings are the program's own codes. estimated_change_at_a_relaxed_volume_eV comes from the pressures and the bulk modulus, and isn't included in any value.", "lab_check": "This missed its check. In 16 scored cases in glasses of metals alone, the main method's mean barrier was on average 48% from the measured activation energy of diffusion (Hahn et al., 1987; Dörner and Mehrer, 1991; Sharma et al., 1994; Faupel et al., 2003; Rigoni et al., 2024), and too low in all, where our mark was 20%. So these single hops' barriers and rates shouldn't be taken for those of long-range diffusion. Changes between guests in one glass were off by a mean of 0.18 eV, or 65% of their measured size, and 8 of the 8 over 0.3 eV had the right sign. Ag's mean barrier in CuZr was 32% over a doubtful measurement that we had set aside beforehand. No solution energy was checked.", "known_errors": "Sites differ, so in nitrides and carbides a case's mean solution energy has a standard error of about 0.24 eV (34% of its typical size), and its mean barrier one of 0.23 eV (18%). In other hosts those are 0.16 eV (26%) and 0.18 eV (16%). A missed path leaves a barrier too high, and a missed site leaves a solution energy too high and usually its barrier too low. A settling of the glass that no run exposed counts as binding, and leaves a solution energy too low. The later rounds of the search lowered the first round's top by over 0.1 eV in 161 of 791 voids. In 5% of hops the motion across the top is chiefly the host's, so the barrier of the guest's own step may differ. In 15 cases, a search twice as hard from another seed moved 90 solution energies by a mean of 0.24 eV (31% of their mean size): 22 down and 14 up by over 0.1 eV, and at worst by 2.0. It moved 88 barriers by a mean of 0.29 eV (22% of their mean size): 22 down and 24 up by over 0.1 eV, and at worst by 2.5. It moved those 15 cases' mean barriers by a mean of 0.16 eV (12% of their mean size). Going from the one k-point to the mesh moved 1309 barriers of voids and vacancies by a mean of 0.05 eV (5% of their mean size), and a 3×3×3 mesh then moved 16 voids' barriers by a mean of 0.02 eV (1% of their mean size). VASP's r²SCAN, on the same structures, differed from 23 barriers by a mean of 0.005 eV (0.5% of their mean size). The test of a top's order left 13 voids' barriers unchanged, 12 of them in metallic glasses. Three more, in trial cells of nitrides, gave no comparison, as the repeat found a lower start. No larger cell was tried.", "the_host": {"cells": "3 periodic cells with no surface, chosen from four or five for a low energy and no strong Bragg peak, though so small a cell can be partly ordered or demixed. Learned potentials quenched them from the melt (NEP89, under 1 GPa, at about 100 K/ps; PET-MAD-S 1.6 at about 60 K/ps). The learned PET-MAD-S 1.6 annealed each briefly and kept whichever of 460 or more local disturbances, swaps of unlike atoms among them, lowered it, and r²SCAN relaxed it to about zero stress. Such a glass can still settle further, and a deposited film can be more porous, less pure or crystalline.", "atoms_in_a_cell": {"Ru": 70, "Ta": 30}, "in_r²SCAN_without_spin": {"density_g_cm3": 13.65, "one_cell's_rough_bulk_modulus_GPa": 280, "states_at_the_Fermi_level_per_eV_and_atom": 0.82, "mean_Bader_charges_e": {"Ru": -0.55, "Ta": 1.28}}}, "over_the_voids": {"solution_energy_eV": {"count": 6, "mean": {"r²SCAN": 0.29, "PBEsol": 0.2, "RPBE": 0.24}, "r²SCAN's_range": [-0.38, 1.7], "r²SCAN's_standard_error": 0.32, "methods'_agreement_beyond_0.05_eV": {"on_each_member's_sign": {"agree": 6, "disagree": 0}, "on_each_pair's_order": {"agree": 14, "disagree": 0, "too_close_to_tell": 1}}}, "barrier_eV": {"count": 6, "mean": {"PBEsol": 2.03, "RPBE": 1.83}, "r²SCAN's_range": [0.94, 3.51], "r²SCAN's_standard_error": 0.36, "methods'_agreement_beyond_0.05_eV": {"on_each_member's_sign": {"agree": 6, "disagree": 0}, "on_each_pair's_order": {"agree": 14, "disagree": 0, "too_close_to_tell": 1}}}, "top_over_the_element_eV": {"count": 6, "mean": {"PBEsol": 2.23, "RPBE": 2.07}, "r²SCAN's_range": [0.72, 3.2], "r²SCAN's_standard_error": 0.43, "methods'_agreement_beyond_0.05_eV": {"on_each_member's_sign": {"agree": 6, "disagree": 0}, "on_each_pair's_order": {"agree": 12, "disagree": 1, "too_close_to_tell": 2}}}}, "voids": [{"cell": 1, "took_the_site_of_a_host_atom": "Ru", "doubts": ["Some of these results are doubtful; see the notes after them."], "solution_energy_eV": {"r²SCAN": 0.56, "PBEsol": 0.7, "RPBE": 0.55}, "barrier_eV": {"PBEsol": 2.47, "RPBE": 2.21}, "top_over_the_element_eV": {"PBEsol": 3.18, "RPBE": 2.76}, "end_over_start_eV": {"RPBE": -0.35}, "log10_of_the_hop's_rate_per_s": {"100 °C": {"r²SCAN": -19.2, "PBEsol": -20.5, "RPBE": -17.0, "spread": 3.5}, "400 °C": {"r²SCAN": -4.6, "PBEsol": -5.4, "RPBE": -3.4, "spread": 2.0}}, "in_r²SCAN": {"start's_distance_from_the_void_Å": 2.5, "at_the_start": {"neighbours": {"Ru": {"count": 9, "shortest_Å": 2.41, "mean_Å": 2.68}, "Ta": {"count": 3, "shortest_Å": 2.93, "mean_Å": 3.01}}, "charge_e": 0.66, "volume_Å³": 13.0, "moment_μB": 0.0}, "host_atoms_displaced_over_1_Å_at_the_start": {"Ru": 5, "Ta": 1}, "rise_in_the_cell's_pressure_on_insertion_GPa": 3.13, "estimated_change_at_a_relaxed_volume_eV": {"solution_energy": -0.17, "barrier": -0.15}, "at_the_top": {"neighbours": {"Ru": {"count": 9, "shortest_Å": 2.36, "mean_Å": 2.84}, "Ta": {"count": 4, "shortest_Å": 2.78, "mean_Å": 3.12}}, "charge_e": 0.63, "volume_Å³": 14.7, "moment_μB": 0.0, "atoms_near": "Ru 1.37 -0.34 1.89; Ru 1.14 -1.46 -1.76; Ru -2.28 -0.90 -0.74; Ru -2.07 1.54 0.76; Ru 1.66 1.20 -1.82; Ta -1.16 1.17 -2.24; Ru -0.05 2.95 -0.49; Ru -1.65 -2.09 1.65; Ru -0.09 2.34 2.11; Ta -0.83 -0.02 3.07; Ta 2.29 2.21 0.46; Ta 3.20 -0.79 -0.16; Ru -0.80 -3.22 -0.81"}, "moving_most_across_the_top": "the guest", "at_the_end": {"neighbours": {"Ru": {"count": 8, "shortest_Å": 2.39, "mean_Å": 2.67}, "Ta": {"count": 4, "shortest_Å": 2.85, "mean_Å": 2.95}}, "charge_e": 0.55, "volume_Å³": 13.7, "moment_μB": 0.0}, "jump_Å": 2.41, "neighbours_left_behind": 6, "other_atoms_that_moved_over_1_Å": ["Ru 2.4"], "band": [[0.0, 0.0], [0.1, 0.83], [0.7, 2.4], [2.1, 2.45], [2.3, 1.97], [2.4, 0.02], [2.4, -0.29]], "other_bands'_tops_eV": ["2.31 (unfinished)", "2.66 (unfinished)", "2.73 (unfinished)", "2.96 (unfinished)", "4.88 (unfinished)"], "moved_with_spin": false, "rise_in_the_cell's_pressure_from_start_to_top_GPa": 1.19}, "notes_on_the_results": {"doubts": ["Another band, which didn't settle, lay lower."]}}, {"cell": 1, "took_the_site_of_a_host_atom": "Ta", "solution_energy_eV": {"r²SCAN": 1.7, "PBEsol": 1.48, "RPBE": 1.48}, "barrier_eV": {"r²SCAN": 1.51, "PBEsol": 1.69, "RPBE": 1.43}, "top_over_the_element_eV": {"r²SCAN": 3.2, "PBEsol": 3.17, "RPBE": 2.91}, "end_over_start_eV": {"r²SCAN": 0.09, "PBEsol": 0.07, "RPBE": 0.05}, "log10_of_the_hop's_rate_per_s": {"100 °C": {"r²SCAN": -7.4, "PBEsol": -9.9, "RPBE": -6.5, "spread": 3.4}, "400 °C": {"r²SCAN": 1.9, "PBEsol": 0.5, "RPBE": 2.4, "spread": 1.9}}, "in_r²SCAN": {"start's_distance_from_the_void_Å": 2.9, "at_the_start": {"neighbours": {"Ru": {"count": 8, "shortest_Å": 2.54, "mean_Å": 2.82}, "Ta": {"count": 5, "shortest_Å": 2.52, "mean_Å": 2.96}}, "charge_e": 0.26, "volume_Å³": 14.7, "moment_μB": 0.0}, "host_atoms_displaced_over_1_Å_at_the_start": {"Ru": 10, "Ta": 2}, "rise_in_the_cell's_pressure_on_insertion_GPa": 2.85, "estimated_change_at_a_relaxed_volume_eV": {"solution_energy": -0.14, "barrier": -0.1}, "at_the_top": {"neighbours": {"Ru": {"count": 7, "shortest_Å": 2.37, "mean_Å": 2.67}, "Ta": {"count": 4, "shortest_Å": 2.68, "mean_Å": 3.15}}, "charge_e": 0.6, "volume_Å³": 14.1, "moment_μB": 0.0}, "moving_most_across_the_top": "the guest", "at_the_end": {"neighbours": {"Ru": {"count": 8, "shortest_Å": 2.45, "mean_Å": 2.7}, "Ta": {"count": 4, "shortest_Å": 2.74, "mean_Å": 2.98}}, "charge_e": 0.42, "volume_Å³": 14.3, "moment_μB": 0.0}, "jump_Å": 2.89, "neighbours_left_behind": 8, "other_atoms_that_moved_over_1_Å": ["Ru 2.6", "Ru 2.5"], "band": [[0.0, 0.0], [0.4, 0.14], [0.8, 0.4], [1.2, 0.27], [1.4, 0.73], [1.8, 1.53], [2.3, 1.38], [2.4, 1.19], [2.4, 0.99], [2.7, 0.86], [2.9, 0.13]], "other_bands'_tops_eV": ["1.57", "1.58", "2.07 (unfinished)", "2.11 (unfinished)", "2.13 (unfinished)"], "moved_with_spin": false, "rise_in_the_cell's_pressure_from_start_to_top_GPa": 0.89}}, {"cell": 2, "solution_energy_eV": {"r²SCAN": 0.34, "PBEsol": 0.2, "RPBE": 0.26}, "end_over_start_eV": {"PBEsol": 1.77, "RPBE": 1.64}, "log10_of_the_hop's_rate_per_s": {"100 °C": {"r²SCAN": -13.7, "PBEsol": -13.4, "RPBE": -11.5, "spread": 2.2}, "400 °C": {"r²SCAN": -1.6, "PBEsol": -1.4, "RPBE": -0.4, "spread": 1.2}}, "in_r²SCAN": {"start's_distance_from_the_void_Å": 0.7, "at_the_start": {"neighbours": {"Ru": {"count": 8, "shortest_Å": 2.41, "mean_Å": 2.89}, "Ta": {"count": 6, "shortest_Å": 2.62, "mean_Å": 2.99}}, "charge_e": 0.19, "volume_Å³": 14.9, "moment_μB": 0.0}, "host_atoms_displaced_over_1_Å_at_the_start": {"Ru": 1}, "rise_in_the_cell's_pressure_on_insertion_GPa": 2.69, "estimated_change_at_a_relaxed_volume_eV": {"solution_energy": -0.13, "barrier": -0.07}, "at_the_top": {"neighbours": {"Ru": {"count": 5, "shortest_Å": 2.42, "mean_Å": 2.56}, "Ta": {"count": 6, "shortest_Å": 2.71, "mean_Å": 3.06}}, "charge_e": 0.3, "volume_Å³": 15.2, "moment_μB": 0.0}, "moving_most_across_the_top": "the guest", "at_the_end": {"neighbours": {"Ru": {"count": 6, "shortest_Å": 2.41, "mean_Å": 2.67}, "Ta": {"count": 6, "shortest_Å": 2.64, "mean_Å": 2.98}}, "charge_e": 0.29, "volume_Å³": 14.6, "moment_μB": 0.0}, "jump_Å": 2.02, "neighbours_left_behind": 7, "other_atoms_that_moved_over_1_Å": ["Ta 1.8"], "band": [[0.0, 0.0], [0.1, 0.14], [0.2, 0.61], [0.5, 0.81], [0.7, 0.89], [0.9, 0.88], [1.0, 1.16], [1.3, 1.67], [1.8, 1.94], [2.0, 1.82], [2.0, 1.76]], "other_bands'_tops_eV": ["2.15", "2.34", "1.36 (to no well)", "1.36 (to no well)", "2.45 (unfinished)"], "moved_with_spin": false, "rise_in_the_cell's_pressure_from_start_to_top_GPa": 0.7}}, {"cell": 2, "took_the_site_of_a_host_atom": "Ru", "solution_energy_eV": {"r²SCAN": -0.38, "PBEsol": -0.53, "RPBE": -0.41}, "barrier_eV": {"r²SCAN": 3.51, "PBEsol": 3.6, "RPBE": 3.3}, "top_over_the_element_eV": {"r²SCAN": 3.13, "PBEsol": 3.07, "RPBE": 2.89}, "end_over_start_eV": {"r²SCAN": 0.3, "PBEsol": 0.29, "RPBE": 0.26}, "log10_of_the_hop's_rate_per_s": {"100 °C": {"r²SCAN": -34.5, "PBEsol": -35.7, "RPBE": -31.7, "spread": 4.0}, "400 °C": {"r²SCAN": -13.1, "PBEsol": -13.8, "RPBE": -11.6, "spread": 2.2}}, "in_r²SCAN": {"start's_distance_from_the_void_Å": 1.5, "at_the_start": {"neighbours": {"Ru": {"count": 10, "shortest_Å": 2.41, "mean_Å": 2.8}, "Ta": {"count": 3, "shortest_Å": 2.85, "mean_Å": 2.99}}, "charge_e": 0.61, "volume_Å³": 13.9, "moment_μB": 0.0}, "host_atoms_displaced_over_1_Å_at_the_start": {"Ru": 2}, "rise_in_the_cell's_pressure_on_insertion_GPa": 2.44, "estimated_change_at_a_relaxed_volume_eV": {"solution_energy": -0.1, "barrier": -0.11}, "at_the_top": {"neighbours": {"Ru": {"count": 7, "shortest_Å": 2.4, "mean_Å": 2.72}, "Ta": {"count": 4, "shortest_Å": 2.5, "mean_Å": 3.0}}, "charge_e": 0.4, "volume_Å³": 14.6, "moment_μB": 0.0}, "moving_most_across_the_top": "the guest", "at_the_end": {"neighbours": {"Ru": {"count": 8, "shortest_Å": 2.48, "mean_Å": 2.63}, "Ta": {"count": 4, "shortest_Å": 2.89, "mean_Å": 3.01}}, "charge_e": 0.54, "volume_Å³": 13.6, "moment_μB": 0.0}, "jump_Å": 2.92, "neighbours_left_behind": 7, "other_atoms_that_moved_over_1_Å": ["Ru 2.6", "Ru 2.4"], "band": [[0.0, 0.0], [0.2, 0.38], [0.6, 1.87], [1.2, 3.53], [2.4, 2.88], [2.9, 0.78], [2.9, 0.32]], "other_bands'_tops_eV": ["3.53", "3.75", "4.04", "3.72 (unfinished)", "4.19 (unfinished)"], "moved_with_spin": false, "rise_in_the_cell's_pressure_from_start_to_top_GPa": 1.04}}, {"cell": 3, "took_the_site_of_a_host_atom": "Ta", "solution_energy_eV": {"r²SCAN": -0.23, "PBEsol": -0.27, "RPBE": -0.22}, "barrier_eV": {"r²SCAN": 0.94, "PBEsol": 0.88, "RPBE": 0.83}, "top_over_the_element_eV": {"r²SCAN": 0.72, "PBEsol": 0.61, "RPBE": 0.61}, "end_over_start_eV": {"r²SCAN": 0.26, "PBEsol": 0.3, "RPBE": 0.27}, "log10_of_the_hop's_rate_per_s": {"100 °C": {"r²SCAN": 0.2, "PBEsol": 1.0, "RPBE": 1.7, "spread": 1.5}, "400 °C": {"r²SCAN": 6.1, "PBEsol": 6.6, "RPBE": 6.9, "spread": 0.8}}, "in_r²SCAN": {"start's_distance_from_the_void_Å": 1.4, "at_the_start": {"neighbours": {"Ru": {"count": 10, "shortest_Å": 2.43, "mean_Å": 2.76}, "Ta": {"count": 3, "shortest_Å": 2.86, "mean_Å": 3.12}}, "charge_e": 0.69, "volume_Å³": 13.3, "moment_μB": 0.0}, "host_atoms_displaced_over_1_Å_at_the_start": {"Ru": 9, "Ta": 4}, "rise_in_the_cell's_pressure_on_insertion_GPa": 2.57, "estimated_change_at_a_relaxed_volume_eV": {"solution_energy": -0.12, "barrier": -0.04}, "at_the_top": {"neighbours": {"Ru": {"count": 8, "shortest_Å": 2.42, "mean_Å": 2.58}, "Ta": {"count": 3, "shortest_Å": 3.02, "mean_Å": 3.13}}, "charge_e": 0.68, "volume_Å³": 13.2, "moment_μB": 0.0, "atoms_near": "Ru -2.07 -1.23 -0.21; Ru 2.39 0.11 -0.73; Ru -1.93 1.04 -1.32; Ru -0.57 -0.01 2.50; Ru 0.57 -0.74 -2.42; Ru 1.11 2.11 1.04; Ru 1.87 -0.63 1.71; Ru 1.32 -2.42 -0.23; Ta -1.91 2.07 1.09; Ta -0.06 2.94 -1.19; Ta -0.59 -2.57 1.81"}, "moving_most_across_the_top": "Ru, 2.4 Å from the guest", "at_the_end": {"neighbours": {"Ru": {"count": 8, "shortest_Å": 2.5, "mean_Å": 2.77}, "Ta": {"count": 5, "shortest_Å": 2.84, "mean_Å": 3.1}}, "charge_e": 0.64, "volume_Å³": 14.5, "moment_μB": 0.0}, "jump_Å": 2.06, "neighbours_left_behind": 6, "other_atoms_that_moved_over_1_Å": ["Ru 2.6", "Ta 1.2"], "band": [[0.0, 0.0], [0.2, 0.38], [0.7, 0.64], [0.1, 0.43], [0.7], [1.0, 0.84], [1.1, 0.93], [1.9, 0.33], [1.9, 0.41], [2.0, 0.02], [2.1, 0.29]], "band's_warnings": ["neb_end_point"], "other_bands'_tops_eV": ["1.58 (unfinished)", "1.60 (unfinished)", "3.38 (unfinished)", "3.53 (unfinished)"], "moved_with_spin": false, "rise_in_the_cell's_pressure_from_start_to_top_GPa": 0.4}}, {"cell": 3, "solution_energy_eV": {"r²SCAN": -0.25, "PBEsol": -0.35, "RPBE": -0.23}, "barrier_eV": {"r²SCAN": 1.52, "PBEsol": 1.58, "RPBE": 1.43}, "top_over_the_element_eV": {"r²SCAN": 1.28, "PBEsol": 1.23, "RPBE": 1.2}, "end_over_start_eV": {"r²SCAN": 1.22, "PBEsol": 1.31, "RPBE": 1.14}, "log10_of_the_hop's_rate_per_s": {"100 °C": {"r²SCAN": -7.7, "PBEsol": -8.5, "RPBE": -6.5, "spread": 2.0}, "400 °C": {"r²SCAN": 1.8, "PBEsol": 1.3, "RPBE": 2.4, "spread": 1.1}}, "host_settled_by_eV": {"r²SCAN": 0.26}, "in_r²SCAN": {"start's_distance_from_the_void_Å": 1.0, "at_the_start": {"neighbours": {"Ru": {"count": 7, "shortest_Å": 2.45, "mean_Å": 2.76}, "Ta": {"count": 5, "shortest_Å": 2.68, "mean_Å": 2.93}}, "charge_e": 0.31, "volume_Å³": 14.5, "moment_μB": 0.0}, "host_atoms_displaced_over_1_Å_at_the_start": {"Ru": 6}, "rise_in_the_cell's_pressure_on_insertion_GPa": 2.12, "estimated_change_at_a_relaxed_volume_eV": {"solution_energy": -0.08, "barrier": -0.08}, "at_the_top": {"neighbours": {"Ru": {"count": 8, "shortest_Å": 2.48, "mean_Å": 2.74}, "Ta": {"count": 6, "shortest_Å": 2.95, "mean_Å": 3.23}}, "charge_e": 0.68, "volume_Å³": 14.0, "moment_μB": 0.0, "atoms_near": "Ru -1.36 -2.02 0.47; Ru -0.86 1.86 -1.41; Ru 2.19 -0.80 -1.07; Ru -0.64 2.18 1.30; Ru 0.91 0.43 2.57; Ru 2.59 0.99 0.59; Ru -2.34 -0.69 -1.45; Ta 1.87 -1.75 1.47; Ta -0.03 -0.40 -2.95; Ta 0.18 -2.82 -1.48; Ru -1.90 0.37 2.70; Ta 1.90 1.75 -2.09; Ta -3.13 1.40 0.02; Ru 0.94 3.34 -0.28; Ta -0.67 -1.84 2.94"}, "moving_most_across_the_top": "Ru, 2.5 Å from the guest", "at_the_end": {"neighbours": {"Ru": {"count": 8, "shortest_Å": 2.49, "mean_Å": 2.76}, "Ta": {"count": 6, "shortest_Å": 2.96, "mean_Å": 3.22}}, "charge_e": 0.68, "volume_Å³": 14.3, "moment_μB": 0.0}, "jump_Å": 2.51, "neighbours_left_behind": 5, "other_atoms_that_moved_over_1_Å": ["Ru 2.3", "Ru 1.9", "Ru 1.2"], "band": [[0.0, 0.0], [0.5, 0.29], [1.0, 0.77], [1.8, 1.25], [2.2, 1.23], [2.4], [2.5, 1.02]], "other_bands'_tops_eV": ["1.65", "1.68 (unfinished)", "2.25 (unfinished)", "2.35 (unfinished)"], "moved_with_spin": false, "rise_in_the_cell's_pressure_from_start_to_top_GPa": 0.86}}], "run_times": ["a search for paths on the learned potential PET-MAD-S 1.6 (101 atoms): 5,441 s on 16 vCPUs (AMD EPYC).", "r²SCAN relaxations and elastic bands in our DFT code, for a guest in a void, 14 runs (101 atoms): 78 to 245 s each on one H200.", "searches for saddles and their ends with a learned potential, and not DFT, 7 runs (101 atoms): 58 to 175 s each on one shared H100.", "a search for paths on the learned potential PET-MAD-S 1.6 (101 atoms): 2,478 s on 4 vCPUs (AMD EPYC).", "searches for lower electronic states, and single points in r²SCAN, PBEsol and RPBE, in our DFT code, 9 runs (100 to 101 atoms): 44 to 153 s each on one H200.", "r²SCAN relaxation of an element's crystal in our DFT code (1 atoms): 9 s on 8 vCPUs (AMD EPYC).", "PBEsol relaxation of an element's crystal in our DFT code (1 atoms): 7 s on 8 vCPUs (AMD EPYC).", "RPBE relaxation of an element's crystal in our DFT code (1 atoms): 6 s on 8 vCPUs (AMD EPYC).", "searches for lower electronic states, and single points in r²SCAN, PBEsol and RPBE, in our DFT code (100 atoms): 60 s on one H100."]}